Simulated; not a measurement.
{"formula": "Li2RuO4", "space_group": "P4_122", "property": "magnetic ground state among collinear orders", "method": {"name": "r²SCAN", "program": "dft", "known_error": "On oxides and halides that come out as metals without a U in our tests, it told rightly whether a magnet has a net moment or is an antiferromagnet in 25 of 44, and gave moments to 32 of 38 that have no magnetic order. Its competing phases and elements may have used any of our builds. Put on one zero, their energies agreed within 0.13 meV per atom in nine of ten, but about one magnetic run in fifty ended in another state."}, "notes": ["The moments are spins alone, and a site's is that within a sphere whose radius is about 0.4 of its atom's shortest bond. That holds only a third to three quarters of a 4d or 5d ion's spin.", "A label such as O1 counts that element's sites, in the structure's order.", "The polarisation is averaged over about 0.1 eV.", "Without a U, r²SCAN can turn an insulating oxide or halide with moments into a metal.", "r²SCAN can give a metal moments that are too large, or that the real one lacks, and can choose the wrong order."], "caution": "Some of these results are doubtful; see the notes after them.", "values": {"magnetic_order": "ferromagnetic", "kind_of_order_is_decided_in_this_method": true, "net_moment_μB_per_formula_unit": 2.0, "magnetisation_T": 0.32, "site_moments_μB": {"Ru": 0.93, "O1": 0.22, "O2": 0.04}, "spin_polarisation_at_fermi_level_percent": 100, "whole_band_gap_of_the_insulating_spin_eV": 1.91, "list_of_orders": [{"order": "parallel spins", "energy_meV_per_magnetic_atom": 0}, {"order": "spins opposed in none of the Ru–Ru pairs at 3.10 Å and all at 4.88 Å", "energy_meV_per_magnetic_atom": 22}, {"order": "spins opposed in half of the Ru–Ru pairs at 3.10 Å and none at 4.88 Å", "energy_meV_per_magnetic_atom": 56}, {"order": "spins opposed in half of the Ru–Ru pairs at 3.10 Å and all at 4.88 Å", "energy_meV_per_magnetic_atom": 67}, {"order": "spins opposed in all of the Ru–Ru pairs at 3.10 Å and none at 4.88 Å", "energy_meV_per_magnetic_atom": 120}]}, "structure": {"cell": {"a": 5.953, "c": 8.187}, "sites": [["Li", "4a", 0, 0.2354, 0], ["Li", "4c", 0.2585, 0.2585, 0.375], ["Ru", "4b", 0.5, 0.2238, 0], ["O", "8d", 0.0291, 0.2693, 0.7399], ["O", "8d", 0.2714, 0.4816, 0.9801]], "relaxed_in": "r²SCAN", "starting_structure": "a calculated one from the Alexandria database"}, "ground_state": {"method": "r²SCAN", "program": "dft", "energy_above_hull_meV_per_atom": 44}, "notes_on_the_results": {"notes": ["By their coarse meshes of k-points, the list's energies can be several meV off.", "This is the lowest state found from seven collinear starts. The list's distances and energies, per Ru, are from rougher runs with fewer k-points, on the structure relaxed from parallel spins. The list leaves out further states, from +121 up.", "It is a half-metal, with its gap in the minority spin.", "The ground state leaves out spin–orbit coupling, which is strong on Ru, and can change or remove the moments, and with them the order and any gap."]}}